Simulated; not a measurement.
{"formula": "MgTaB4", "space_group": "P6/mmm", "property": "Bader charges", "method": {"name": "r²SCAN, with Bader's analysis of the density", "program": "our DFT code", "known_error": "In our tests on over 100 crystals, our DFT code's and VASP's mean charges of an element differed by 0.01 e in the median, and by about 0.3 e at most, in perchlorates, where our DFT code's match a calculation with all the electrons."}, "notes": ["A Bader charge is not an oxidation state: in a salt it's usually smaller, and in an alloy it also counts how the atoms share the space.", "Our own script averages the atoms' charges, and gives any maximum of the density on a bond between two like atoms of a non-metal or metalloid to those atoms.", "Electrons between the atoms, as in an electride, count as an atom's unless the density has a maximum there.", "The values leave out spin–orbit coupling."], "structure": {"cell": {"a": 3.038, "c": 7.02}, "sites": [["Mg", "1a", 0, 0, 0], ["Ta", "1b", 0, 0, 0.5], ["B", "4h", "1/3", "2/3", 0.2571]], "relaxed_in": "r²SCAN", "starting_structure": "a calculated one, made by putting other elements into a structure from the Materials Project or the Crystallography Open Database and relaxing it with the learned potential PET-OMat"}, "values": {"mean_charges_e": {"Mg": 1.67, "Ta": 1.57, "B": -0.81}, "mean_basin_volumes_Å3": {"Mg": 5.0, "Ta": 11.5, "B": 9.9}}, "ground_state": {"method": "r²SCAN", "program": "our DFT code", "energy_above_hull_meV_per_atom": 36, "magnetic_order": "none"}, "repeats": [{"of": "Bader's analysis", "report": ["The program critic2 divided VASP's r²SCAN density of our DFT code's structure among the atoms by Bader's method.", "Bader charges, in e, as each element's mean: Mg +1.62, Ta +1.55 and B −0.79."]}], "run_times": {"this_property": ["Our DFT code, r²SCAN single point with Bader charges (6 atoms, 1,792 k-points): 16 s on 4 vCPUs (Intel Xeon)."]}}